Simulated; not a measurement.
{"formula": "RbKPbS2", "space_group": "C2/m", "property": "Bader charges", "method": {"name": "r²SCAN+rVV10, with Bader's analysis of the density", "program": "our DFT code", "known_error": "In our tests on over 100 crystals, our DFT code's and VASP's mean charges of an element differed by 0.01 e in the median, and by about 0.3 e at most, in perchlorates, where our DFT code's match a calculation with all the electrons."}, "notes": ["Sites are numbered by element in the order of the structure's list, and are given only where an element's atoms differ by 0.05 e or more.", "A Bader charge is not an oxidation state: in a salt it's usually smaller, and in an alloy it also counts how the atoms share the space.", "Our own script averages the atoms' charges, and gives any maximum of the density on a bond between two like atoms of a non-metal or metalloid to those atoms.", "The values leave out spin–orbit coupling."], "caution": "The crystal's structure or ground state is in some doubt; see the notes after the results.", "structure": {"cell": {"a": 16.202, "b": 4.396, "c": 10.823, "beta": 102.56}, "sites": [["Rb", "4i", 0.1258, 0, 0.1271], ["K", "4i", 0.1647, 0, 0.564], ["Pb", "4i", 0.4827, 0, 0.3282], ["S", "4i", 0.0684, 0, 0.8185], ["S", "4i", 0.3561, 0, 0.6508]], "relaxed_in": "r²SCAN+rVV10", "starting_structure": "a calculated one from the Alexandria database"}, "values": {"mean_charges_e": {"Rb": 0.82, "K": 0.8, "Pb": 0.73, "S": -1.18}, "charges_of_unlike_sites_e": {"S1": -1.12, "S2": -1.23}, "mean_basin_volumes_Å3": {"Rb": 29.7, "K": 22.8, "Pb": 32.8, "S": 40.2}}, "ground_state": {"method": "r²SCAN+rVV10", "program": "our DFT code", "energy_above_hull_meV_per_atom": 92, "magnetic_order": "none"}, "notes_on_the_results": {"notes": ["The basins leave out 12% of the cell, where the density is under 0.001 electrons per bohr³.", "The remaining notes are on the crystal's structure and ground state.", "Spin–orbit coupling narrows the gap in r²SCAN+rVV10 little, if at all. In our tests on such compounds of Pb, Bi or Po, that gap was typically 20 to 30% narrower than HSE06's, which may itself be too wide."]}, "run_times": {"this_property": ["Our DFT code, r²SCAN+rVV10 single point with Bader charges (10 atoms, 120 k-points): 14 s on 16 vCPUs (Intel Xeon)."]}}